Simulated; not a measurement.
{"formula": "Bi2MgAlO6", "space_group": "P2_1/c", "property": "Bader charges", "method": {"name": "r²SCAN, with Bader's analysis of the density", "program": "our DFT code", "known_error": "In our tests on over 100 crystals, our DFT code's and VASP's mean charges of an element differed by 0.01 e in the median, and by about 0.3 e at most, in perchlorates, where our DFT code's match a calculation with all the electrons."}, "notes": ["A Bader charge is not an oxidation state: in a salt it's usually smaller, and in an alloy it also counts how the atoms share the space.", "Our own script averages the atoms' charges, and gives any maximum of the density on a bond between two like atoms of a non-metal or metalloid to those atoms.", "Electrons between the atoms, as in an electride, count as an atom's unless the density has a maximum there.", "The values leave out spin–orbit coupling.", "The remaining notes are on the crystal's structure and ground state.", "Without a U, r²SCAN can turn an insulating oxide or halide with moments into a metal.", "r²SCAN can give a metal moments that are too large, or that the real one lacks, and can choose the wrong order."], "caution": "The crystal's structure or ground state is in some doubt; see the notes after the results.", "values": {"mean_charges_e": {"Bi": 2.04, "Mg": 1.76, "Al": 2.59, "O": -1.4}, "mean_basin_volumes_Å3": {"Bi": 15.6, "Mg": 4.5, "Al": 3.2, "O": 12.5}}, "structure": {"cell": {"a": 5.333, "b": 5.59, "c": 9.29, "beta": 124.73}, "sites": [["Bi", "4e", 0.2399, 0.053, 0.7489], ["Mg", "2a", 0, 0, 0], ["Al", "2d", 0.5, 0, 0.5], ["O", "4e", 0.1586, 0.1847, 0.455], ["O", "4e", 0.2707, 0.7082, 0.4511], ["O", "4e", 0.3595, 0.033, 0.2602]], "relaxed_in": "r²SCAN", "starting_structure": "a calculated one from the Alexandria database"}, "ground_state": {"method": "r²SCAN", "program": "our DFT code", "energy_above_hull_meV_per_atom": 92, "magnetic_order": "ferromagnetic", "kind_of_order_is_decided_in_this_method": false}, "notes_on_the_results": {"notes": ["The remaining notes are on the crystal's structure and ground state.", "The magnetic order is undecided, since the lowest states are too close to rank with confidence.", "By the formula's charges, its Bi has a partly filled s shell, so in the real crystal those ions may split into two valences, and have no moments. In our tests the lowest forms of BaBiO₃, SrBiO₃ and BiO₂ had two Bi sites and no moments."]}, "run_times": {"this_property": ["Our DFT code, r²SCAN single point with Bader charges (20 atoms, 392 k-points, spin-polarised): 59 s on 16 vCPUs (AMD EPYC)."]}}